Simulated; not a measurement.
{"formula": "CsNaZnS2", "space_group": "C2/c", "property": "band gap under pressure", "method": {"name": "r²SCAN+rVV10, from cells of slightly less and more volume with the shape and atoms relaxed, at 0 K", "program": "dft", "known_error": "In our tests of r²SCAN on nine mostly stiff crystals without moments, the gap's dE/d ln V was on average 1.0 eV from the measured one and its dE/dP 7 meV per GPa, though a soft crystal's error per GPa can be many times that."}, "notes": ["The remaining notes are on the crystal's structure and ground state.", "The gap in r²SCAN+rVV10 is typically 20 to 30% too narrow, by our tests."], "caution": "Some of these results are doubtful; see the notes after them.", "values": {"gap_slope_with_pressure_meV_per_GPa": 122, "gap_slope_with_log_volume_eV": -4.1, "least_direct_gap_slope_with_log_volume_eV": -4.1, "hydrostatic_bulk_modulus_GPa": 33.5}, "structure": {"cell": {"a": 7.601, "b": 12.242, "c": 6.324, "beta": 118.91}, "sites": [["Cs", "4e", 0, 0.1212, 0.25], ["Na", "4e", 0, 0.7569, 0.25], ["Zn", "4e", 0, 0.4969, 0.25], ["S", "8f", 0.1791, 0.3935, 0.1047]], "relaxed_in": "r²SCAN+rVV10", "starting_structure": "a calculated one, made by putting other elements into a structure from the Materials Project or the Crystallography Open Database and relaxing it with the learned potential PET-OMat"}, "ground_state": {"method": "r²SCAN+rVV10", "program": "dft", "energy_above_hull_meV_per_atom": 0, "band_gap_eV": 3.12, "magnetic_order": "none"}, "notes_on_the_results": {"notes": ["With 2% less and more volume (steps of 0.02 in ln V), and the shape and atoms relaxed, the pressure changes by +0.70 and −0.64 GPa, which is a bulk modulus of 33.5 GPa. Each 1% of volume changes a by 0.48%, b by 0.24% and c by 0.38%, and the angles too.", "The r²SCAN+rVV10 gap changes by +82 meV when squeezed and by −82 meV when stretched, so dE/d ln V is −4.10 eV and dE/dP is 122.2 meV per GPa.", "The gap stays direct, so the least direct gap has nearly the same slope.", "In this method a strain lowers the structure's energy, so it is mechanically unstable, and these results are for it with its symmetry kept."]}, "run_times": {"this_property": ["r²SCAN+rVV10 relaxation in a fixed cell, 7 runs (10 atoms, 150 k-points): from 4 s (1 step) to 18 s (4 steps) on 16 vCPUs, summing to 63 s.", "r²SCAN+rVV10 single point with band energies, 3 runs (10 atoms, 36 k-points, bands at 44 k-points): 7 to 14 s each on 4 vCPUs, summing to 28 s.", "Together these used 19 vCPU-minutes."]}}